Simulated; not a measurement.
{"formula": "BaAgPuS3", "space_group": "Cmcm", "property": "electric field gradients and quadrupole couplings", "method": {"name": "r²SCAN+rVV10", "program": "dft", "known_error": "In our tests on 74 crystals, none a known magnet or with a U, 83 quadrupole couplings lay typically 10% from the measured ones, but small ones can be far off, and in four salts with nearly degenerate d orbitals Fe's Mössbauer splittings were mostly 1.6 to 3 times too large."}, "notes": ["The gradients are for atoms at rest. Vzz is the tensor's principal value of largest size. A coupling is the size of eQVzz/h, for the isotope's tabulated quadrupole moment Q (Stone, IAEA, INDC(NDS)-0833, 2021). A site's number counts its element's sites in the structure's order.", "Spin–orbit coupling is left out, which can move the gradients at and beside Pu. In our tests it moved some heavy elements' by next to nothing, and Bi's in Bi₂Se₃ by over half.", "The gradients are those of the magnetic state, whose order, uneven filling of the orbitals or slight distortion can give a site a gradient or an asymmetry that the structure's symmetry forbids. Where it makes a site's atoms differ, the largest is given. An NQR line leaves out the hyperfine field of that order, which would split it.", "The remaining notes are on the crystal's structure and ground state.", "A partly filled 5f shell has several states in r²SCAN, and a calculation can end in one that is up to 0.1 eV per atom above the lowest, with another gap and another ranking of the magnetic orders.", "r²SCAN puts the filled 5f levels of plutonium too high and the empty ones too low, so the real gap may be much wider than r²SCAN's.", "r²SCAN+rVV10 can choose the wrong magnetic order, or give one to a crystal that really has none."], "caution": "Some of these results are doubtful; see the notes after them.", "structure": {"cell": {"a": 4.169, "b": 13.641, "c": 10.421}, "sites": [["Ag", "4c", 0, 0.4696, 0.25], ["Ba", "4c", 0, 0.747, 0.25], ["Pu", "4a", 0, 0, 0], ["S", "4c", 0, 0.0782, 0.25], ["S", "8f", 0, 0.3644, 0.053]], "relaxed_in": "r²SCAN+rVV10", "starting_structure": "a calculated one from the Alexandria database"}, "values": {"sites": {"Ag": {"Vzz_1e21_V_per_m2": -3.15, "asymmetry": 0.84}, "Ba": {"Vzz_1e21_V_per_m2": -0.62, "asymmetry": 0.92, "isotope": "137Ba", "quadrupole_coupling_size_MHz": 3.52, "highest_NQR_line_MHz": 1.99}, "Pu": {"Vzz_1e21_V_per_m2": null}, "S1": {"Vzz_1e21_V_per_m2": -5.24, "asymmetry": 0.69, "Vzz_axis": "along c", "isotope": "33S", "quadrupole_coupling_size_MHz": 8.8, "highest_NQR_line_MHz": 4.74}, "S2": {"Vzz_1e21_V_per_m2": 5.05, "asymmetry": 0.09, "Vzz_axis": "towards a neighbouring Ag", "isotope": "33S", "quadrupole_coupling_size_MHz": 8.47, "highest_NQR_line_MHz": 4.24}}}, "ground_state": {"method": "r²SCAN+rVV10", "program": "dft", "energy_above_hull_meV_per_atom": 0, "magnetic_order": "ferromagnetic", "kind_of_order_is_decided_in_this_method": false}, "notes_on_the_results": {"notes": ["In 10²¹ V/m², Vzz comes out as +10.4 (asymmetry 0.01) at Pu. That isn't given as a value, since the f shell may be partly filled, and this calculation can't be relied on for which of its orbitals are filled.", "By Löwdin's projections, S1's p orbital along the axis of Vzz holds 1.61 electrons, and the two across it 1.55 each on average; S2's p orbital along the axis of Vzz holds 1.54 electrons, and the two across it 1.59 each on average. These counts move charge from anions to cations, so they compare only between sites with like neighbours, and to about 0.03 electron. In our tests an imbalance of under 0.2 electron followed the gradient poorly.", "Where the asymmetry is near 1, Vzz's sign and axis say little.", "The remaining notes are on the crystal's structure and ground state.", "The ground state's moments on plutonium are the spins alone, without the orbital moments that spin–orbit coupling brings. The real moments on plutonium, and their order, may be quite different, or they may vanish.", "The magnetic order is undecided, since the lowest states are too close to rank with confidence.", "The gap depends on the order: in r²SCAN+rVV10 and on the same k-points, another state, with opposed spins and no net moment, has a gap that is 0.05 eV wider."]}, "run_times": {"this_property": ["r²SCAN+rVV10 single point with electric field gradients (12 atoms, 144 k-points, spin-polarised): 61 s on 16 vCPUs (Intel Xeon).", "r²SCAN+rVV10 single point (12 atoms, 144 k-points, spin-polarised): 70 s on 16 vCPUs (Intel Xeon).", "Together these used 35 vCPU-minutes."]}}